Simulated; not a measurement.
{"formula": "Mo0.75W0.25O3", "space_group": "P2_1/c", "property": "random alloy", "of": {"alloy": "Mo1-xWxO3", "x": 0.25}, "method": {"name": "r²SCAN on a special quasirandom cell of 128 atoms, at 0 K and without the entropy of mixing; the gap is HSE06's without spin–orbit coupling, self-consistent on one k-point, plus what a dense mesh adds in the end members, and with degenerate band edges averaged", "program": "The DFT code, and icet 4.0 for the arrangement", "known_error": "In our tests on 25 oxides of early transition metals to which it gave 2 to 4 eV, HSE06 missed the measured gap, mostly an edge of absorption, by 0.4 eV on average, and was usually too wide; in 15 alloys, mostly of tetrahedral semiconductors, its bowing was 0.2 eV off on average."}, "notes": ["W is spread evenly over 2 kinds of site, though real atoms may prefer one.", "The formation energy is relative to bcc Mo, bcc W and O₂ molecules.", "Our list of phases has no other structure of this formula, so none was compared."], "structure": {"cell": {"a": 7.256, "b": 7.576, "c": 10.549, "beta": 132.44}, "sites": [[{"Mo": 0.75, "W": 0.25}, "4e", 0.0419, 0.0381, 0.2859], [{"Mo": 0.75, "W": 0.25}, "4e", 0.4652, 0.5304, 0.7101], ["O", "4e", 0.0217, 0.2399, 0.7302], ["O", "4e", 0.2082, 0.0151, 0.9968], ["O", "4e", 0.2157, 0.0479, 0.5045], ["O", "4e", 0.284, 0.5345, 0.2843], ["O", "4e", 0.2871, 0.5346, 0.7879], ["O", "4e", 0.4924, 0.7398, 0.2105]], "relaxed_in": "r²SCAN", "starting_structure": "one between the relaxed MoO3 and WO3, both begun in the structure of MoO3, which is a calculated one from the Materials Project"}, "values": {"band_gap_eV": 2.79, "band_gap_with_spin_orbit_eV": 2.75, "gap_type": "direct", "valence_top_at": "Γ", "conduction_bottom_at": "Γ", "bowing_at_this_x_eV": 0.32, "bowing_with_spin_orbit_eV": 0.37, "end_members_gaps_in_this_structure_eV": {"MoO3": 2.83, "WO3": 2.93}, "mixing_energy_meV_per_atom": 2.7, "interaction_parameter_eV_per_shared_site": 0.057, "formation_energy_eV_per_atom": -2.128, "density_g_per_cm3": 5.15, "volume_Å3_per_atom": 13.37, "volume_above_vegards_law_percent": -0.2}, "ground_state": {"method": "r²SCAN", "program": "dft", "energy_above_hull_meV_per_atom": 3}, "notes_on_the_results": {"notes": ["The gap with spin–orbit coupling is HSE06's, less the 0.04 eV that the coupling takes from r²SCAN's gap in this cell.", "The structure is the supercell's average, in MoO3's symmetry, and the atoms lie up to 0.05 Å from its sites. A learned potential took the relaxation's first steps, and DFT finished it.", "The MoO₃ on the hull lies 28 meV per atom below a measured form, which is in space group Pnma (COD 9014987)."]}, "run_times": {"this_property": ["The learned potential PET-MAD, first guess at the structure, which DFT may not use, 2 runs (32 atoms): 16 to 29 s each on 4 vCPUs.", "r²SCAN single point, 5 runs (32 atoms): from 6 s (24 k-points, spin-polarised) to 13 s (3×3×3 k-mesh, spin-polarised) on 16 vCPUs (AMD EPYC), summing to 46 s.", "r²SCAN single point, 3 runs (32 atoms): from 21 s (32 k-points) to 59 s (96 k-points) on 4 vCPUs, summing to 1.7 min.", "r²SCAN relaxation (32 atoms, 3×3×3 k-mesh, 11 steps): 51 s on 4 vCPUs (Intel Xeon Platinum 8488C).", "r²SCAN relaxation, 4 runs: from 6 s (32 atoms, 3×3×3 k-mesh, 3 steps) to 3.0 min (128 atoms, 2×2×2 k-mesh, 11 steps) on 16 vCPUs (AMD EPYC), summing to 3.6 min.", "r²SCAN single point with band energies, 4 runs: from 8 s (32 atoms, 3×3×3 k-mesh, bands at 5 k-points) to 17 s (128 atoms, 1 k-point, bands at 1 k-point) on 16 vCPUs (AMD EPYC), summing to 51 s.", "r²SCAN single point with band energies, 3 runs (32 atoms): from 10 s (4 k-points, bands at 1 k-point) to 16 s (24 k-points, bands at 5 k-points) on 4 vCPUs (AMD EPYC), summing to 38 s.", "The learned potential PET-MAD, relaxations of the shaken end members, with the choice of their supercell (128 atoms): 72 s on 4 vCPUs (AMD EPYC).", "HSE06 single point with band energies, 4 runs (32 atoms, bands at 1 k-point): from 33 s (3×3×3 k-mesh) to 1.8 min (4 k-points) on 16 vCPUs, summing to 3.9 min.", "icet and the learned potential PET-MAD, search for a special quasirandom structure, and its relaxation to start DFT from (128 atoms): 1.7 min on 4 vCPUs (AMD EPYC).", "r²SCAN+SOC single point with band energies, 3 runs (bands at 1 k-point): from 9 s (32 atoms, 4 k-points) to 72 s (128 atoms, 1 k-point) on 16 vCPUs (AMD EPYC), summing to 91 s.", "HSE06 single point with unfolded bands (128 atoms, 1 k-point, bands at 1 k-point): 20 min on 16 vCPUs (AMD EPYC).", "Together these used 8.5 vCPU-hours.", "Its runs, timed or not, include those on its pure end members."]}}